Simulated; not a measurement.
{"material": "NiPdGe", "space_group": "P4/nmm (129)", "method": "Plane-wave PAW DFT in our DFT code, on a perfect, fully ordered crystal, which may really be disordered, or stable only at another pressure or temperature. The main method, r²SCAN, relaxed it at 0 K within its space group, and searched its primitive cell for a lower electronic or magnetic state. Its Fermi surface is in r²SCAN, PBEsol, LAK (the meta-GGA of Lebeda, Aschebrock and Kümmel), HSE06 and r²SCAN with spin–orbit coupling, all from that structure and any moments, with no further search. Spin–orbit coupling is left out unless it's named. The interpolated bands were cut into sheets at a row of energies, for a thermal mean at 295 K, and Chambers's formula was summed over the electrons' semiclassical orbits on them, without magnetic breakdown. Except in any section on phonons, the scattering isn't calculated. Every state is assumed to have either the same mean free path λ or the same relaxation time, whose size then cancels from the weak-field Hall coefficient.", "definitions": "The Hall tensor R is that of E = (R B) × J, and is negative for electrons. Its mean is a third of its trace. The Hall density is 1/|eR|, from that mean, and counts the carriers only for a single round pocket. ρλ is the resistivity times an equal path, and its mean is that of the mean conductivity. The Hall mobility is the size of the mean R over the mean resistivity, so in an anisotropic metal it mixes directions. It's left out where the anisotropy is extreme, or puts it above the mobility for every choice of axes. The ballistic conductance is per area of the named plane. x lies along a, y in the plane of a and b, and z at right angles to both.", "tests": "Our tests, as shares of a Hall tensor's largest component (or of 0.5e-10 m³/C, if that is more), for assumed scattering: in the main method, finer meshes and sheets moved about 4,000 metals' tensors at 0 K by a median 0.3%, about one in 100 by over 10%, and the worst by 56%. Our own sum over the triangles stands in for the orbits where the usual sheets failed, where ρλ differs over tenfold between directions, or where the tensors at 0 and 295 K lie very far apart. In PBEsol, VASP with BoltzTraP2 repeated 131 cells of up to 8 atoms within a median 2.5% for equal paths and 5% for equal times, though a tenth were over about 20% off, and the worst 73%. The finer settings moved the mean transverse magnetoresistance at 100 T nm by a median 0.3% of itself and up to 20%, where it's over 0.001%. HSE06's k-mesh is twice as coarse as the others', and neither it nor the phonons' meshes were tested.", "lab_check": "Our Hall coefficients missed their lab check, which was fixed beforehand for equal paths. In 15 nonmagnetic compounds at room temperature, two of them silicides and none an aluminide, the main method's differed from the measured ones by a median 59%, with one sign wrong, and 5 of 14 elements' signs were wrong too. For equal times the compounds' differed by 57%, with no sign wrong. With the phonons' own scattering they differed by 39%, with no sign wrong, in the 14 that gave a value. Most of the measurements are of films or were read off figures, and three doubtful ones were left out. Other studies of three of our worst misses, which we looked for only afterwards, differ from those used by up to tenfold and lie nearer to ours, so these figures may overstate our errors up to twofold.", "doubts": ["Some of these results are doubtful; see the notes after them."], "with_the_phonons'_scattering": {"method": "The linearised Boltzmann equation was solved at 295 K, at each functional's own 0 K lattice and without spin–orbit coupling, with harmonic phonons and their couplings from density-functional perturbation theory. It leaves out thermal expansion, anharmonicity, defects and all other scattering. The mean free path is ρλ over the resistivity, averaged over three axes.", "by_method": {"r²SCAN": {"Hall_coefficient_1e-10_m3_C": {"field along a": -4.97, "field along c": -5.58, "mean": -5.17}, "resistivity_uohm_cm": {"along a": 11.2, "along c": 12.0, "mean": 11.5}, "mean_free_path_nm": 23.7, "Hall_mobility_cm2_V_s": 45.0, "cell_lengths_A": [3.609, 3.609, 6.216]}}, "the_resistivity's_lab_check": "This method missed its lab check. At room temperature the main method differed from the measured phonon-limited resistivities of 10 compounds by a factor of 1.6 on average (7 too low). Studies of one compound can differ by 70%. It differed from 16 less certain values, most of which include defects' resistance, by a factor of 1.9 on average (15 too low)."}, "Hall_coefficient_at_295_K_for_assumed_scattering_1e-10_m3_C": {"r²SCAN": {"equal_mean_free_paths": {"field along a": -7.47, "field along c": -2.94, "mean": -5.96}, "equal_relaxation_times": {"field along a": -0.079, "field along c": 0.616, "mean": 0.153}}, "PBEsol": {"equal_mean_free_paths": {"field along a": -7.46, "field along c": -2.9, "mean": -5.94}, "equal_relaxation_times": {"field along a": 0.041, "field along c": 0.95, "mean": 0.344}}, "LAK": {"equal_mean_free_paths": {"field along a": -7.43, "field along c": -3.17, "mean": -6.01}, "equal_relaxation_times": {"field along a": -0.3, "field along c": 0.316, "mean": -0.094}}, "HSE06": {"equal_mean_free_paths": {"field along a": -7.76, "field along c": -2.11, "mean": -5.88}, "equal_relaxation_times": {"field along a": -2.04, "field along c": -0.261, "mean": -1.45}}, "r²SCAN with spin–orbit coupling": {"equal_mean_free_paths": {"field along a": -7.52, "field along c": -2.98, "mean": -6.01}, "equal_relaxation_times": {"field along a": 0.048, "field along c": 0.77, "mean": 0.289}}}, "its_mean_for_equal_paths": {"sign": "All 5 methods with a value have it negative, though they share that assumption.", "range_across_methods_1e-10_m3_C": 0.13, "as_percent_of_their_mean_size": 2.2, "equal_times_give_the_opposite_sign_in": ["r²SCAN", "PBEsol", "r²SCAN with spin–orbit coupling"]}, "from_that_mean": {"LAK": {"sign": "as of electrons", "Hall_density_1e22_per_cm3": 1.04, "Hall_density_per_atom": 0.14, "Hall_mobility_for_each_nm_of_path_cm2_V_s": 2.23}, "HSE06": {"sign": "as of electrons", "Hall_density_1e22_per_cm3": 1.06, "Hall_density_per_atom": 0.143, "Hall_mobility_for_each_nm_of_path_cm2_V_s": 2.26}}, "by_band_in_r²SCAN_for_equal_paths": {"about": "The bands near the Fermi level, upwards in energy, but for those with next to no part. Two that a screw axis sticks together on a face of the zone count as one.", "bands": [{"percent_of_the_conductivity": 37.7, "part_of_the_mean_Hall_coefficient_1e-10_m3_C": 5.58}, {"percent_of_the_conductivity": 62.3, "part_of_the_mean_Hall_coefficient_1e-10_m3_C": -11.5}]}, "magnetoresistance": {"about": "The rise of the resistivity in a field, in % and to no finer than 0.001, for equal paths. It depends only on the field times the path. A mean is over fields and currents along x, y and z. These values have no lab check.", "transverse_mean": {"r²SCAN": {"100 T nm": 1.4, "1000 T nm": 51.0}, "PBEsol": {"100 T nm": 1.4, "1000 T nm": 51.0}, "LAK": {"100 T nm": 1.4, "1000 T nm": 50.0}, "HSE06": {"100 T nm": 1.3, "1000 T nm": 48.0}, "r²SCAN with spin–orbit coupling": {"100 T nm": 1.4, "1000 T nm": 51.0}}, "longitudinal_mean": {"r²SCAN": {"100 T nm": 0.97, "1000 T nm": 31.0}, "PBEsol": {"100 T nm": 0.97, "1000 T nm": 31.0}, "LAK": {"100 T nm": 0.97, "1000 T nm": 30.0}, "HSE06": {"100 T nm": 0.95, "1000 T nm": 29.0}, "r²SCAN with spin–orbit coupling": {"100 T nm": 0.93, "1000 T nm": 30.0}}, "in_r²SCAN_at_100_T_nm": {"field along x": {"current along x": 1.2, "current along y": 1.5, "current along z": 1.1}, "field along y": {"current along x": 1.5, "current along y": 1.2, "current along z": 1.1}, "field along z": {"current along x": 1.6, "current along y": 1.6, "current along z": 0.42}}}, "Fermi_surface": {"r²SCAN": {"rho_lambda_1e-16_ohm_m2": {"along a": 25.5, "along c": 30.8, "mean": 27.0}, "mean_speed_1e5_m_s": 6.53, "ballistic_conductance_1e15_S_m2": {"(001)": 0.249, "(100)": 0.294, "(110)": 0.288, "(101)": 0.286, "(111)": 0.277}}, "PBEsol": {"rho_lambda_1e-16_ohm_m2": {"along a": 25.6, "along c": 31.0, "mean": 27.2}, "mean_speed_1e5_m_s": 6.26, "ballistic_conductance_1e15_S_m2": {"(001)": 0.248, "(100)": 0.293, "(110)": 0.286, "(101)": 0.284, "(111)": 0.275}}, "LAK": {"rho_lambda_1e-16_ohm_m2": {"along a": 25.6, "along c": 30.1, "mean": 26.9}, "mean_speed_1e5_m_s": 6.49, "ballistic_conductance_1e15_S_m2": {"(001)": 0.252, "(100)": 0.294, "(110)": 0.288, "(101)": 0.286, "(111)": 0.277}}, "HSE06": {"rho_lambda_1e-16_ohm_m2": {"along a": 24.4, "along c": 29.9, "mean": 26.0}, "mean_speed_1e5_m_s": 8.44, "ballistic_conductance_1e15_S_m2": {"(001)": 0.259, "(100)": 0.307, "(110)": 0.3, "(101)": 0.297, "(111)": 0.289}}, "r²SCAN with spin–orbit coupling": {"rho_lambda_1e-16_ohm_m2": {"along a": 25.9, "along c": 30.2, "mean": 27.2}, "mean_speed_1e5_m_s": 6.42, "ballistic_conductance_1e15_S_m2": {"(001)": 0.25, "(100)": 0.291, "(110)": 0.284, "(101)": 0.284, "(111)": 0.274}}}, "at_0_K": {"Hall_coefficient_1e-10_m3_C": {"r²SCAN": {"equal_mean_free_paths": {"field along a": -7.7, "field along c": -2.43, "mean": -5.94}, "equal_relaxation_times": {"field along a": -0.158, "field along c": 0.567, "mean": 0.084}}}, "largest_change_of_a_component_with_finer_meshes_and_sheets_in_r²SCAN": {"equal_mean_free_paths": {"1e-10_m3_C": 0.004, "percent_of_the_largest_component": 0.1}, "equal_relaxation_times": {"1e-10_m3_C": 0.007, "percent_of_the_largest_component": 1.2}}}, "copper_calculated_likewise": {"Hall_coefficient_at_295_K_1e-10_m3_C": {"with_the_phonons'_scattering": {"r²SCAN": -0.399, "PBEsol": -0.389, "RPBE": -0.477}, "equal_mean_free_paths": {"r²SCAN": -0.357, "PBEsol": -0.358, "LAK": -0.35, "HSE06": -0.375}, "equal_relaxation_times": {"r²SCAN": -0.452, "PBEsol": -0.453, "LAK": -0.444, "HSE06": -0.472}}, "transverse_magnetoresistance_at_100_T_nm_percent": {"r²SCAN": 0.027, "PBEsol": 0.027, "LAK": 0.027, "HSE06": 0.028}}, "structure_in_r²SCAN": {"conventional_cell": {"lengths_A": [3.6088, 3.6088, 6.2163], "angles_deg": [90.0, 90.0, 90.0]}, "primitive_vectors_A": [[3.6088, 0.0, 0.0], [0.0, 3.6088, 0.0], [0.0, 0.0, 6.2163]], "fractional_sites": [["Ni", 0.0, 0.0, 0.0], ["Ni", 0.5, 0.5, 0.0], ["Pd", 0.5, 0.0, 0.3602], ["Pd", 0.0, 0.5, 0.6398], ["Ge", 0.5, 0.0, 0.7559], ["Ge", 0.0, 0.5, 0.2441]]}, "notes_on_the_results": {"doubts": ["The mean Hall coefficient's sign depends on the scattering: r²SCAN's for equal paths is the opposite of that for equal times, and so may be wrong."]}, "run_times": ["r²SCAN relaxation of the crystal, with a search for lower electronic states, in our DFT code (6 atoms): 60 s on 32 vCPUs (Intel Xeon).", "r²SCAN Fermi sheets at 295 K, with their orbits in a magnetic field, in our DFT code (6 atoms): 205 s on 16 vCPUs (Intel Xeon).", "r²SCAN Fermi sheets at 0 K, with their orbits in a magnetic field, in our DFT code, 2 runs (6 atoms): 30 to 37 s each on 16 vCPUs (AMD EPYC, Intel Xeon).", "PBEsol Fermi sheets at 295 K, with their orbits in a magnetic field, in our DFT code (6 atoms): 45 s on 16 vCPUs (AMD EPYC).", "LAK Fermi sheets at 295 K, with their orbits in a magnetic field, in our DFT code (6 atoms): 81 s on 16 vCPUs (AMD EPYC).", "HSE06 Fermi sheets at 295 K, with their orbits in a magnetic field, in our DFT code (6 atoms): 56 s on 16 vCPUs (AMD EPYC).", "r²SCAN with spin–orbit coupling Fermi sheets at 295 K, with their orbits in a magnetic field, in our DFT code (6 atoms): 111 s on 16 vCPUs (AMD EPYC).", "r²SCAN phonons and their Hall coefficient, in our DFT code (6 atoms): 1,792 s on 32 vCPUs (AMD EPYC)."]}